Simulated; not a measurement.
{"formula": "Zr2VPd4As4", "space_group": "Pm", "property": "relaxed structure and formation energy", "method": {"name": "r²SCAN", "program": "dft", "known_error": "On magnetic metals in our tests, it missed measured formation enthalpies by 0.08 eV per atom and volumes by 2% on average. Its competing phases and elements may have used any of our builds. Put on one zero, their energies agreed within 0.13 meV per atom in nine of ten, but about one magnetic run in fifty ended in another state."}, "notes": ["A learned potential took the relaxation's first steps, and DFT finished it. No distortion of lower symmetry was looked for, except any that an order of spins or orbitals brings, so the crystal may be unstable against one.", "The hull is built from a list of measured and predicted phases of these elements, in the same method. Most of those were relaxed by a learned potential and then loosely by DFT, which in a few left the potential's cell as it was.", "In our tests the cohesive energies of 22 transition metals missed by 0.4 eV per atom on average, and a compound carries its elements' errors in proportion.", "The states at the Fermi level are averaged over about 0.1 eV.", "A label such as Zr1 counts that element's sites, in the structure's order.", "Our list of phases has no other structure of this formula, so none was compared.", "r²SCAN can give a metal moments that are too large, or that the real one lacks, and can choose the wrong order."], "caution": "Some of these results are doubtful; see the notes after them.", "structure": {"cell": {"a": 6.415, "b": 3.921, "c": 7.658, "beta": 90.62}, "sites": [["Zr", "1a", 0, 0, 0], ["Zr", "1b", 0.0835, 0.5, 0.3803], ["V", "1a", 0.5071, 0, 0.8659], ["Pd", "1a", 0.3974, 0, 0.2605], ["Pd", "1a", 0.9042, 0, 0.6314], ["Pd", "1b", 0.1845, 0.5, 0.7516], ["Pd", "1b", 0.6874, 0.5, 0.1248], ["As", "1a", 0.3221, 0, 0.5778], ["As", "1a", 0.7928, 0, 0.3165], ["As", "1b", 0.2954, 0.5, 0.062], ["As", "1b", 0.7543, 0.5, 0.8027]], "relaxed_in": "r²SCAN", "before_relaxation": {"source": "a calculated one from the Open Quantum Materials Database", "space_group": "Pm", "cell": {"a": 6.422, "b": 3.925, "c": 7.698, "beta": 90.77}, "sites": [["Zr", "1a", 0, 0, 0], ["Zr", "1b", 0.0842, 0.5, 0.3796], ["V", "1a", 0.5064, 0, 0.8712], ["Pd", "1a", 0.3972, 0, 0.2606], ["Pd", "1a", 0.9014, 0, 0.6325], ["Pd", "1b", 0.1858, 0.5, 0.7493], ["Pd", "1b", 0.6881, 0.5, 0.1266], ["As", "1a", 0.3306, 0, 0.5812], ["As", "1a", 0.7926, 0, 0.3178], ["As", "1b", 0.298, 0.5, 0.0603], ["As", "1b", 0.7484, 0.5, 0.8026]]}}, "values": {"formation_energy_eV_per_atom": -0.77, "energy_above_hull_meV_per_atom": 29, "cohesive_energy_eV_per_atom": 4.76, "band_gap_eV": 0.0, "states_at_fermi_level_per_eV_per_atom": 0.33, "unenhanced_sommerfeld_coefficient_mJ_per_K2_per_mol_of_atoms": 0.78, "density_g_per_cm3": 8.26, "volume_Å3_per_atom": 17.51, "magnetic_order": "antiferromagnetic", "kind_of_order_is_decided_in_this_method": false, "net_moment_μB_per_formula_unit": 0.0, "dimensions_of_bonding": 3, "is_polar": true, "nearest_neighbours_Å": {"Pd–As": 2.47, "V–As": 2.49, "Zr–As": 2.75}, "neighbours": {"Zr1": "5 As (2 at 2.76, 1 at 2.78 and 2 at 2.93 Å), 6 Pd at 2.88 to 3.22 Å, 2 V at 3.31 and 3.42 Å and 2 Zr at 3.55 Å", "Zr2": "5 As (2 at 2.75, 1 at 2.80 and 2 at 2.90 Å), 6 Pd at 2.91 to 3.19 Å and 2 Zr at 3.55 Å", "V": "5 As (1 at 2.49, 2 at 2.57 and 2 at 2.83 Å), 6 Pd at 2.98 to 3.13 Å and 2 Zr at 3.31 and 3.42 Å", "Pd1": "4 As (1 at 2.48, 2 at 2.56 and 1 at 2.57 Å), 2 Pd at 2.90 Å, 3 Zr (2 at 2.96 and 1 at 3.22 Å) and 1 V at 3.11 Å", "Pd2": "4 As (1 at 2.51, 2 at 2.55 and 1 at 2.72 Å), 2 Pd at 2.81 Å, 3 Zr (1 at 2.88 and 2 at 2.99 Å) and 1 V at 3.13 Å [PdAs₄ tetrahedron, angles 97 to 117°]", "Pd3": "4 As (1 at 2.47, 2 at 2.53 and 1 at 2.79 Å), 2 Pd at 2.81 Å, 3 Zr (1 at 2.91 and 2 at 2.99 Å) and 2 V at 2.98 Å", "Pd4": "4 As (1 at 2.51, 2 at 2.54 and 1 at 2.55 Å), 2 Pd at 2.90 Å, 3 Zr (2 at 2.97 and 1 at 3.19 Å) and 2 V at 3.01 Å", "As1": "4 Pd (1 at 2.48, 2 at 2.53 and 1 at 2.72 Å), 1 V at 2.49 Å and 2 Zr at 2.90 Å", "As2": "4 Pd (1 at 2.51, 2 at 2.54 and 1 at 2.57 Å) and 3 Zr (2 at 2.75 and 1 at 2.78 Å)", "As3": "4 Pd (1 at 2.47, 1 at 2.55 and 2 at 2.56 Å), 3 Zr (2 at 2.76 and 1 at 2.80 Å) and 2 V at 2.83 Å", "As4": "4 Pd (1 at 2.51, 2 at 2.55 and 1 at 2.79 Å), 2 V at 2.57 Å and 2 Zr at 2.93 Å"}, "shortest_distances_of_other_pairs_Å": {"V–V": 3.92}, "lowest_mixture_of_other_formulas": [{"formula": "Zr3Pd4As4", "space_group": "Pm", "share_of_atoms": 0.63, "formation_energy_eV_per_atom": -0.934, "structure_is_from": "OQMD"}, {"formula": "VAs", "space_group": "Cmcm", "share_of_atoms": 0.182, "formation_energy_eV_per_atom": -0.658, "structure_is_from": "the Materials Project"}, {"formula": "Pd5As2", "space_group": "P6_3", "share_of_atoms": 0.118, "formation_energy_eV_per_atom": -0.376, "structure_is_by_analogy": true}, {"formula": "ZrPd5As", "space_group": "P4/mmm", "share_of_atoms": 0.071, "formation_energy_eV_per_atom": -0.662, "structure_is_from": "Alexandria"}], "energy_above_that_mixture_meV_per_atom": 29}, "notes_on_the_results": {"notes": ["Through its 5 As, Zr1 shares edges with 4 Zr, 2 V and 6 Pd, and corners with 4 V and 8 Pd. Through its 5 As, Zr2 shares edges with 4 Zr and 6 Pd, and corners with 4 V and 8 Pd. Through its 5 As, V shares edges with 2 Zr, 2 V and 6 Pd, and corners with 8 Zr and 8 Pd. Through its 4 As, each Pd shares edges with 3 Zr, 1 to 2 V and 2 Pd, and corners with 3 to 5 Zr, 0 to 3 V and 8 Pd (Pd–As–Pd 100 to 130°).", "The formation energy is relative to ω-Zr (lower in r²SCAN than its usual form), bcc V, fcc Pd (ferromagnetic in r²SCAN, unlike the real metal; the moments lower that metal by about 10 meV per Pd atom) and black As (not its usual form).", "The magnetic order is undecided, since the lowest states are too close to rank with confidence."]}, "run_times": {"relaxation_and_ground_state": ["The learned potential PET-OMat, first guess at the structure, which DFT may not use (11 atoms): 7 s on 4 vCPUs (Intel Xeon).", "r²SCAN single point, 2 runs (11 atoms): 20 s (48 k-points, spin-polarised) and 30 s (240 k-points, light settings) on 4 vCPUs (AMD EPYC).", "r²SCAN single point, 15 runs (spin-polarised): from 16 s (11 atoms, 240 k-points, light settings) to 86 s (44 atoms, 60 k-points, light settings) on 16 vCPUs (AMD EPYC), summing to 9.4 min.", "r²SCAN relaxation (11 atoms, 200 k-points, spin-polarised, 5 steps): 45 s on 16 vCPUs (AMD EPYC).", "r²SCAN single point with band energies (22 atoms, 224 k-points, bands at 180 k-points, spin-polarised): 2.5 min on 16 vCPUs (AMD EPYC).", "Together these used 3.5 vCPU-hours."]}}